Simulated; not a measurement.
{"formula": "Cs2NaSmF6", "space_group": "Fm-3m", "property": "refractive index and optical absorption", "method": {"name": "r²SCAN by independent particles, moved to HSE06's gap, without excitons, local fields, phonons or spin–orbit coupling", "program": "our DFT code", "known_error": "We have no test with 4f electrons held in the core, and in our tests on 54 other crystals with direct gaps over 1.2 eV, it missed the refractive index measured below the gap by 3% on average."}, "notes": ["The 4f electrons of Sm are held in the core, so every transition from or to them is missing, and the real crystal can absorb light below these onsets.", "The onsets rest on HSE06's gap, which is too narrow in such halides, and leave out excitons, which lower a real edge and so take back part of that error. In our tests on five, that gap lay from 1.5 eV under the measured edge of absorption to 0.3 above it.", "The remaining notes are on the crystal's structure and ground state.", "Sm is calculated as trivalent, with its 4f electrons held in the core, so their moment and levels are left out. Its PAW file is pslibrary's, regenerated with an added f projector that was set by agreement with VASP.", "Sm's empty 4f level may really lie below the conduction band, and narrow the gap.", "The gap in r²SCAN is usually too narrow, unless a real 4f level lies inside it."], "values": {"refractive_index_at_long_wavelengths": 1.5, "electronic_permittivity": 2.26, "refractive_index_at_589_nm": 1.51, "abbe_number": 85, "onset_of_direct_absorption_at_1_per_μm_eV": 9.11, "onset_above_band_gap_eV": 0.01, "onset_of_direct_absorption_at_10_per_μm_eV": 9.9, "direct_absorption_at_589_nm_per_μm": 0, "efficiency_of_an_ideal_solar_cell_0.5_μm_thick_by_direct_absorption_percent": 0.0}, "structure": {"cell": {"a": 9.122}, "sites": [["Cs", "8c", 0.25, 0.25, 0.25], ["Na", "4a", 0, 0, 0], ["Sm", "4b", 0.5, 0.5, 0.5], ["F", "24e", 0.2545, 0, 0]], "relaxed_in": "r²SCAN", "starting_structure": "a calculated one from the Open Quantum Materials Database"}, "ground_state": {"method": "r²SCAN", "program": "our DFT code", "energy_above_hull_meV_per_atom": 0, "magnetic_order_without_4f_moments": "none"}, "notes_on_the_results": {"notes": ["Every transition is moved up by 1.20 eV, which makes the least direct gap 9.11 eV, as in HSE06. That is also its band gap, to within 0.02 eV.", "The transition across r²SCAN's least direct gap, at Γ, is allowed: its Kane energy 2|p|²/m is 6.99 eV, as a mean over polarisations. That is summed over the 6 transitions within about 0.03 eV of the lowest.", "Up to 16 eV, the mean ε₂, smoothed by 0.1 eV, has peaks of 3.4 at 10.3 eV, 2.8 at 11.4 eV and 4.5 at 14.4 eV."]}, "run_times": {"this_property": ["Our DFT code, HSE06 single point with band energies (10 atoms, 3×3×3 k-mesh, bands at 5 k-points): 31 s on 16 vCPUs (Intel Xeon).", "Our DFT code, r²SCAN single point with independent-particle optics (10 atoms, 5×5×5 k-mesh, 92 bands, k·p interpolation between the k-points): 29 s on 4 vCPUs (Intel Xeon).", "Our DFT code, r²SCAN single point with independent-particle optics (10 atoms, 5×5×5 k-mesh, 1 k-point for the optics, 35 empty bands): 10 s on 4 vCPUs (Intel Xeon).", "Together these used 11 vCPU-minutes."]}}